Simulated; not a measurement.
{"formula": "CuZn", "space_group": "Pm-3m", "property": "sound speeds, the Debye temperature, and rough estimates of the thermal conductivity", "method": {"name": "Christoffel's equation for sound, starting from the crystal as relaxed in PBEsol", "program": "dft", "run_in": "PBEsol", "by_quantity": ["Debye temperature, longitudinal speed of sound, transverse speed of sound: PBEsol, from the elastic constants"], "in_general": "The elastic constants, from strained cells in the ground state's own method, give the speeds and the Debye temperature. Cahill's model gives the conductivity of a glass, and Slack's formula a rough one for the crystal, with no scattering calculated and the anharmonicity guessed from Poisson's ratio. In our test on 51 measured crystals, with r²SCAN's elastic constants, Slack's was typically off by a factor of 2.6, either way. The ground state's own program gives the stresses. Our own scripts fit the elastic constants to them, and apply the published formulas."}, "structure": {"cell": {"a": 2.908}, "sites": [["Cu", "1a", 0, 0, 0], ["Zn", "1b", 0.5, 0.5, 0.5]], "relaxed_in": "PBEsol", "starting_structure": "a measured one from the Crystallography Open Database"}, "values": {"longitudinal_sound_speed_of_a_polycrystal_in_km/s": 4.65, "shear_sound_speed_of_a_polycrystal_in_km/s": 2.07, "Debye_mean_of_the_sound_speeds_in_km/s": 2.04, "highest_sound_speed_in_any_direction_in_km/s": 5.56, "lowest_sound_speed_in_any_direction_in_km/s": 0.82, "acoustic_impedance_of_a_polycrystal_in_MRayl": 40.5, "Debye_temperature_from_the_elastic_constants_in_K": 263, "least_lattice_thermal_conductivity_at_300_K_by_Cahill's_model_in_W/(m_K)": 0.83, "lattice_thermal_conductivity_at_300_K_by_Slack's_formula_in_W/(m_K)": null}, "notes_on_the_results": {"notes": ["Sound, from the elastic constants by the DFT code's PBEsol: in a polycrystal 4.65 km/s lengthwise and 2.07 in shear, from a bulk modulus of 138 GPa, a shear modulus of 37.3 GPa and a density of 8.70 g/cm³. Its acoustic impedance is 40.5 MRayl.", "The three waves' speeds in km/s are 4.10, 3.35 and 3.35 along a. Over all directions they range from 0.82 to 5.56.", "Debye temperature: 263 K, from a mean speed of 2.04 km/s, which is over the single crystal's directions and weights the slowest waves most.", "Cahill's model gives 0.83 W/(m K) at 300 K for the conductivity that its lattice would have as a glass, which is roughly the least that it could have.", "In PBEsol it is a metal, whose electrons carry and scatter heat, so Slack's estimate is left out."]}, "run_times": {"this_calculation": ["PBEsol relaxation in a fixed cell for the elastic constants, 2 runs (2 atoms, 28×28×28 k-mesh, 1 step): 6 to 10 s each on 16 vCPUs."]}}